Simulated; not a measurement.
{"formula": "Rb2Ni2PdS4", "space_group": "Fmmm", "property": "electric field gradients and quadrupole couplings", "method": {"name": "r²SCAN", "program": "our DFT code", "known_error": "In our tests on 74 crystals, 83 quadrupole couplings of various elements lay typically 10% from the measured ones, and within 25% four times in five, though small ones can be far off."}, "notes": ["The gradients are for atoms at rest. Vzz is the tensor's principal value of largest size. A coupling is the size of eQVzz/h, for the isotope's tabulated quadrupole moment Q (Stone, IAEA, INDC(NDS)-0833, 2021).", "The gradient at Ni is less sure than the known error says. In our repeats of gradients over 0.3 × 10²¹ V/m² that passed our other checks, our DFT code's and VASP's sizes differed by over a quarter at 17 of 48 sites of Ni and 12 of 44 of Ir, against 4% of all others.", "The remaining notes are on the crystal's structure and ground state.", "The gap in r²SCAN is typically 20 to 30% too narrow, by our tests."], "caution": "Some of these results are doubtful; see the notes after them.", "structure": {"cell": {"a": 5.888, "b": 10.395, "c": 13.619}, "sites": [["Rb", "8i", 0, 0, 0.3392], ["Ni", "8e", 0.25, 0.25, 0], ["Pd", "4a", 0, 0, 0], ["S", "16m", 0, 0.1766, 0.1074]], "relaxed_in": "r²SCAN", "starting_structure": "a calculated one from the Open Quantum Materials Database"}, "values": {"sites": {"Rb": {"Vzz_1e21_V_per_m2": -3.5, "asymmetry": 0.22, "Vzz_axis": "along b", "isotope": "87Rb", "quadrupole_coupling_size_MHz": 11.3, "highest_NQR_line_MHz": 5.7}, "Ni": {"Vzz_1e21_V_per_m2": -12.1, "asymmetry": 0.45, "isotope": "61Ni", "quadrupole_coupling_size_MHz": 47.4, "highest_NQR_line_MHz": 24.5}, "Pd": {"Vzz_1e21_V_per_m2": null}, "S": {"Vzz_1e21_V_per_m2": -2.31, "asymmetry": 0.92, "isotope": "33S", "quadrupole_coupling_size_MHz": 3.88, "highest_NQR_line_MHz": 2.19}}}, "ground_state": {"method": "r²SCAN", "program": "our DFT code", "energy_above_hull_meV_per_atom": 9, "magnetic_order": "none"}, "notes_on_the_results": {"notes": ["In 10²¹ V/m², Vzz comes out as +4.88 (asymmetry 0.03) at Pd. That isn't given as a value, since it's what is left of large parts that cancel, on which our codes have disagreed.", "Where the asymmetry is near 1, Vzz's sign and axis say little."]}, "run_times": {"this_property": ["Our DFT code, r²SCAN single point with electric field gradients (9 atoms, 240 k-points): 17 s on 4 vCPUs (Intel Xeon)."]}}